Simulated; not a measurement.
{"pair": "Ne–As", "atomic_numbers": [10, 33], "series": ["Short-range repulsion between Ne and another atom", "Short-range repulsion between As and another atom"], "about": "The energy of two neutral atoms as they're pushed together, over that of the separate atoms in the same method. It sets how an ion scatters and slows in plasma etching, sputtering and implantation. Each value is that of the lowest electronic state found with the nuclei at rest. A real collision can be too fast to stay in that state, and can eject electrons, and in a solid the neighbours change the last few eV.", "method": "All-electron calculations in PySCF, spin-unrestricted, with scalar relativity (spin-free X2C), Gaussian nuclei, density fitting and no spin–orbit coupling. The basis is Dyall's uncontracted all-electron triple-zeta one, to which we added even-tempered diffuse functions, and d and f functions in its gaps. It has no counterpoise correction. Of the functionals, r²SCAN is the main one, and only ωB97M-V has a term for dispersion.", "search": "At each distance r²SCAN searched the spins and the numbers of filled σ, π, δ and φ orbitals, in the like double-zeta basis, with real orbitals and the symmetry C2v. It moved one electron at a time, tried the neighbouring distances' configurations and orbitals, and tried opposite spins on the two atoms. The other methods ranked up to twelve of its configurations within 2 eV of its lowest, in that basis. Its own lowest few and each of theirs were then run in the triple-zeta basis, where each method gives its lowest. They all start from r²SCAN's orbitals, so they can miss a state that it puts higher or lacks, as where Hartree–Fock would part the two spins further, or slide into another of the same symmetry. No solution's stability was tested, so one may be a saddle point, and too high. For each free atom, up to eight within 2 eV were run in every method. A d-block atom was also run from every high-spin filling of its s and d orbitals, and of their hybrids. Under about 100 eV, Hartree–Fock then made a like search of its own for the pair, and gives the lower of its two results. MP2 and CCSD(T) weren't run on that search's states.", "correlated_methods": "CCSD(T) is unrestricted MP2 in the triple-zeta basis, plus the difference between CCSD(T) and MP2 in the double-zeta one, without its highest empty orbitals. For the pair it's the lowest over the configurations that are lowest in r²SCAN, ωB97M-V or MP2. A run with an amplitude over 0.6 has broken down, and isn't counted, for the pair or for an atom. CCSD(T) also needs the same Hartree–Fock determinant in both bases. So under 100 eV it isn't given where a jump in the difference between their MP2 correlation energies suggests otherwise, as at about 0.2% of points. MP2 and CCSD(T) correlate the outer 33 of the 43 electrons, and are given only at distances where a gap still lies between those and the rest. In MP2 tests of four heavy pairs that freeze shallow shells, that raised the repulsion by up to 4% at 20 to 110 eV, and by up to 16% at a few eV.", "formulas": "ZBL, Kr–C and Molière aren't calculations of this pair. They're the general screened Coulomb formulas that simulators of sputtering and implantation use, with the last two on Firsov's screening length, as in SDTrimSP's manual (Mutzke et al., report IPP 2019-02).", "numerical_checks": "A sample of 89 pairs was searched again, about twice as widely. Atoms with open d shells are the hardest to search, and there is one such atom in 39 of those pairs, and two in 14. Of the sample's 1845 distances, the second search was over 0.05 eV lower at 5 (at worst by 0.08 eV, for Mg–La at 2.2 Å, or 4% of its energy of 2.11 eV), and the first at 4 (at worst by 0.12 eV, for Br–Zr at 2 Å, or 7.1% of its energy of -1.67 eV). At 24 test geometries of 12 pairs, a much finer grid, exact integrals on the same density, and dropping fewer nearly dependent functions each moved r²SCAN's repulsion by at most 0.004 eV, and at most 0.7%.", "lab_check": "This sort of pair hasn't been checked against measurements, which we have only for pairs of noble gases. Pairs of noble gases missed our check against 26 curves of 14 pairs, which were fitted to the scattering of fast beams between 1954 and 1974, and mostly come from one review (Leonas, Sov. Phys. Usp. 15, 266 (1973)). At the middles of those curves, from 0.4 to 78 eV, r²SCAN's closest approach is off by a mean 5.4% (the mark was 5%, the signed mean is +3.7% and the worst 13%), CCSD(T)'s by 5.4% and the ZBL formula's by 9.7%. In its changes between pairs, of a mean 0.61 Å, r²SCAN is off by 21% (the mark was a third), with the right sign in 219 of the 222 over 0.1 Å.", "free_atoms_in_r²SCAN": {"Ne": {"spin": 0, "highest_filled_level_eV": -13.97}, "As": {"spin": 3, "highest_filled_level_eV": -6.31}}, "energies_eV": [{"distance_Å": 0.15, "r²SCAN": 10970.1, "LDA": 10958.0, "PBE0": 10967.7, "ωB97M-V": 10970.9, "Hartree–Fock": 10972.3, "MP2": 10969.9, "CCSD(T)": 10969.4, "ZBL": 11070.0, "Kr–C": 11136.3, "Molière": 10682.6}, {"distance_Å": 0.2, "r²SCAN": 6330.3, "LDA": 6319.0, "PBE0": 6328.1, "ωB97M-V": 6330.9, "Hartree–Fock": 6332.0, "MP2": 6329.8, "CCSD(T)": 6329.3, "ZBL": 6371.9, "Kr–C": 6461.7, "Molière": 6242.7}, {"distance_Å": 0.25, "r²SCAN": 4050.9, "LDA": 4040.4, "PBE0": 4049.9, "ωB97M-V": 4052.3, "Hartree–Fock": 4057.0, "MP2": 4053.6, "CCSD(T)": 4053.4, "ZBL": 3982.6, "Kr–C": 4088.6, "Molière": 4011.3}, {"distance_Å": 0.3, "r²SCAN": 2662.2, "LDA": 2653.9, "PBE0": 2661.2, "ωB97M-V": 2663.4, "Hartree–Fock": 2666.4, "MP2": 2663.7, "CCSD(T)": 2663.5, "ZBL": 2631.0, "Kr–C": 2736.2, "Molière": 2749.2}, {"distance_Å": 0.35, "r²SCAN": 1805.1, "LDA": 1798.0, "PBE0": 1804.4, "ωB97M-V": 1806.0, "Hartree–Fock": 1809.6, "MP2": 1806.0, "CCSD(T)": 1806.0, "ZBL": 1810.6, "Kr–C": 1904.8, "Molière": 1972.6}, {"distance_Å": 0.4, "r²SCAN": 1262.9, "LDA": 1256.6, "PBE0": 1262.3, "ωB97M-V": 1263.6, "Hartree–Fock": 1267.0, "MP2": 1263.7, "CCSD(T)": 1263.6, "ZBL": 1286.4, "Kr–C": 1365.9, "Molière": 1463.3}, {"distance_Å": 0.45, "r²SCAN": 908.4, "LDA": 902.9, "PBE0": 907.8, "ωB97M-V": 909.0, "Hartree–Fock": 911.3, "MP2": 909.1, "CCSD(T)": 909.0, "ZBL": 937.9, "Kr–C": 1002.8, "Molière": 1112.6}, {"distance_Å": 0.5, "r²SCAN": 670.2, "LDA": 665.2, "PBE0": 669.5, "ωB97M-V": 670.6, "Hartree–Fock": 672.3, "MP2": 670.8, "CCSD(T)": 670.5, "ZBL": 698.5, "Kr–C": 750.5, "Molière": 861.7}, {"distance_Å": 0.6, "r²SCAN": 391.7, "LDA": 387.5, "PBE0": 391.3, "ωB97M-V": 392.3, "Hartree–Fock": 394.5, "MP2": 392.7, "CCSD(T)": 392.5, "ZBL": 407.5, "Kr–C": 440.4, "Molière": 537.8}, {"distance_Å": 0.7, "r²SCAN": 238.1, "LDA": 234.5, "PBE0": 237.9, "ωB97M-V": 238.6, "Hartree–Fock": 241.5, "MP2": 238.7, "CCSD(T)": 238.9, "ZBL": 250.3, "Kr–C": 271.5, "Molière": 347.9}, {"distance_Å": 0.8, "r²SCAN": 142.1, "LDA": 139.4, "PBE0": 142.0, "ωB97M-V": 142.5, "Hartree–Fock": 144.4, "MP2": 142.5, "CCSD(T)": 142.5, "ZBL": 159.8, "Kr–C": 173.8, "Molière": 230.6}, {"distance_Å": 0.9, "r²SCAN": 84.7, "LDA": 82.72, "PBE0": 84.69, "ωB97M-V": 85.0, "Hartree–Fock": 86.2, "MP2": 85.02, "CCSD(T)": 84.98, "ZBL": 105.1, "Kr–C": 114.7, "Molière": 155.5}, {"distance_Å": 1.0, "r²SCAN": 51.31, "LDA": 49.75, "PBE0": 51.35, "ωB97M-V": 51.54, "Hartree–Fock": 52.45, "MP2": 51.64, "CCSD(T)": 51.55, "ZBL": 70.75, "Kr–C": 77.43, "Molière": 106.2}, {"distance_Å": 1.1, "r²SCAN": 31.86, "LDA": 30.57, "PBE0": 31.92, "ωB97M-V": 32.02, "Hartree–Fock": 32.85, "MP2": 32.22, "CCSD(T)": 32.1, "ZBL": 48.59, "Kr–C": 53.26, "Molière": 73.32}, {"distance_Å": 1.2, "r²SCAN": 20.38, "LDA": 19.27, "PBE0": 20.45, "ωB97M-V": 20.48, "Hartree–Fock": 21.32, "MP2": 20.76, "CCSD(T)": 20.62, "ZBL": 33.95, "Kr–C": 37.17, "Molière": 51.04}, {"distance_Å": 1.3, "r²SCAN": 13.48, "LDA": 12.48, "PBE0": 13.54, "ωB97M-V": 13.52, "Hartree–Fock": 14.41, "MP2": 13.87, "CCSD(T)": 13.72, "ZBL": 24.08, "Kr–C": 26.25, "Molière": 35.78}, {"distance_Å": 1.4, "r²SCAN": 9.239, "LDA": 8.332, "PBE0": 9.286, "ωB97M-V": 9.224, "Hartree–Fock": 10.17, "MP2": 9.63, "CCSD(T)": 9.481, "ZBL": 17.32, "Kr–C": 18.71, "Molière": 25.23}, {"distance_Å": 1.5, "r²SCAN": 6.582, "LDA": 5.741, "PBE0": 6.616, "ωB97M-V": 6.52, "Hartree–Fock": 7.512, "MP2": 6.971, "CCSD(T)": 6.818, "ZBL": 12.61, "Kr–C": 13.44, "Molière": 17.88}, {"distance_Å": 1.6, "r²SCAN": 4.888, "LDA": 4.102, "PBE0": 4.907, "ωB97M-V": 4.785, "Hartree–Fock": 5.804, "MP2": 5.267, "CCSD(T)": 5.108, "ZBL": 9.296, "Kr–C": 9.719, "Molière": 12.73}, {"distance_Å": 1.8, "r²SCAN": 3.085, "LDA": 2.395, "PBE0": 3.075, "ωB97M-V": 2.913, "Hartree–Fock": 3.853, "MP2": 3.426, "CCSD(T)": 3.249, "ZBL": 5.213, "Kr–C": 5.156, "Molière": 6.528}, {"distance_Å": 2.0, "r²SCAN": 1.791, "LDA": 1.402, "PBE0": 1.803, "ωB97M-V": 1.829, "Hartree–Fock": 2.215, "MP2": 1.915, "CCSD(T)": 1.936, "ZBL": 3.035, "Kr–C": 2.778, "Molière": 3.389}, {"distance_Å": 2.2, "r²SCAN": 0.955, "LDA": 0.673, "PBE0": 0.968, "ωB97M-V": 0.978, "Hartree–Fock": 1.251, "MP2": 1.034, "CCSD(T)": 1.053, "ZBL": 1.824, "Kr–C": 1.514, "Molière": 1.777}, {"distance_Å": 2.4, "r²SCAN": 0.499, "LDA": 0.297, "PBE0": 0.51, "ωB97M-V": 0.512, "Hartree–Fock": 0.698, "MP2": 0.547, "CCSD(T)": 0.563, "ZBL": 1.125, "Kr–C": 0.833, "Molière": 0.939}, {"distance_Å": 2.6, "r²SCAN": 0.253, "LDA": 0.111, "PBE0": 0.263, "ωB97M-V": 0.262, "Hartree–Fock": 0.385, "MP2": 0.282, "CCSD(T)": 0.296, "ZBL": 0.709, "Kr–C": 0.461, "Molière": 0.5}, {"distance_Å": 2.8, "r²SCAN": 0.123, "LDA": 0.024, "PBE0": 0.132, "ωB97M-V": 0.13, "Hartree–Fock": 0.211, "MP2": 0.14, "CCSD(T)": 0.154, "ZBL": 0.455, "Kr–C": 0.257, "Molière": 0.268}, {"distance_Å": 3.0, "r²SCAN": 0.056, "LDA": -0.012, "PBE0": 0.064, "ωB97M-V": 0.062, "Hartree–Fock": 0.115, "MP2": 0.067, "CCSD(T)": 0.079, "ZBL": 0.296, "Kr–C": 0.144, "Molière": 0.144}, {"distance_Å": 3.25, "r²SCAN": 0.017, "LDA": -0.025, "PBE0": 0.023, "ωB97M-V": 0.022, "Hartree–Fock": 0.053, "MP2": 0.023, "CCSD(T)": 0.035, "ZBL": 0.175, "Kr–C": 0.07, "Molière": 0.067}], "closest_approach": {"about": "The turning point of a head-on collision with that energy in the centre-of-mass frame, by interpolating each method's energies.", "values": [{"energy_eV": 1, "distance_Å": {"r²SCAN": 2.186, "LDA": 2.097, "PBE0": 2.19, "ωB97M-V": 2.193, "Hartree–Fock": 2.277, "MP2": 2.211, "CCSD(T)": 2.217, "ZBL": 2.45, "Kr–C": 2.339, "Molière": 2.38}, "formulas'_errors_in_%_of_r²SCAN's_distance": {"ZBL": 12.1, "Kr–C": 7.0, "Molière": 8.9}, "of_the_methods_but_Hartree–Fock": {"spread_in_%_of_r²SCAN's_distance": 5.5, "against_ZBL": "all stop the atoms closer together"}}, {"energy_eV": 3, "distance_Å": {"r²SCAN": 1.811, "LDA": 1.714, "PBE0": 1.81, "ωB97M-V": 1.788, "Hartree–Fock": 1.895, "MP2": 1.85, "CCSD(T)": 1.833, "ZBL": 2.004, "Kr–C": 1.975, "Molière": 2.038}, "formulas'_errors_in_%_of_r²SCAN's_distance": {"ZBL": 10.7, "Kr–C": 9.0, "Molière": 12.5}, "of_the_methods_but_Hartree–Fock": {"spread_in_%_of_r²SCAN's_distance": 7.5, "against_ZBL": "all stop the atoms closer together"}}, {"energy_eV": 10, "distance_Å": {"r²SCAN": 1.378, "LDA": 1.354, "PBE0": 1.38, "ωB97M-V": 1.378, "Hartree–Fock": 1.405, "MP2": 1.389, "CCSD(T)": 1.385, "ZBL": 1.576, "Kr–C": 1.591, "Molière": 1.672}, "formulas'_errors_in_%_of_r²SCAN's_distance": {"ZBL": 14.3, "Kr–C": 15.5, "Molière": 21.3}, "of_the_methods_but_Hartree–Fock": {"spread_in_%_of_r²SCAN's_distance": 2.6, "against_ZBL": "all stop the atoms closer together"}}, {"energy_eV": 30, "distance_Å": {"r²SCAN": 1.113, "LDA": 1.104, "PBE0": 1.114, "ωB97M-V": 1.114, "Hartree–Fock": 1.12, "MP2": 1.116, "CCSD(T)": 1.115, "ZBL": 1.236, "Kr–C": 1.261, "Molière": 1.35}, "formulas'_errors_in_%_of_r²SCAN's_distance": {"ZBL": 11.0, "Kr–C": 13.3, "Molière": 21.3}, "of_the_methods_but_Hartree–Fock": {"spread_in_%_of_r²SCAN's_distance": 1.1, "against_ZBL": "all stop the atoms closer together"}}, {"energy_eV": 100, "distance_Å": {"r²SCAN": 0.868, "LDA": 0.863, "PBE0": 0.868, "ωB97M-V": 0.868, "Hartree–Fock": 0.871, "MP2": 0.868, "CCSD(T)": 0.868, "ZBL": 0.912, "Kr–C": 0.934, "Molière": 1.016}, "formulas'_errors_in_%_of_r²SCAN's_distance": {"ZBL": 5.1, "Kr–C": 7.7, "Molière": 17.1}, "of_the_methods_but_Hartree–Fock": {"spread_in_%_of_r²SCAN's_distance": 0.6, "against_ZBL": "all stop the atoms closer together"}}, {"energy_eV": 300, "distance_Å": {"r²SCAN": 0.653, "LDA": 0.651, "PBE0": 0.653, "ωB97M-V": 0.654, "Hartree–Fock": 0.656, "MP2": 0.654, "CCSD(T)": 0.654, "ZBL": 0.662, "Kr–C": 0.679, "Molière": 0.735}, "formulas'_errors_in_%_of_r²SCAN's_distance": {"ZBL": 1.3, "Kr–C": 3.9, "Molière": 12.6}, "of_the_methods_but_Hartree–Fock": {"spread_in_%_of_r²SCAN's_distance": 0.5, "against_ZBL": "all stop the atoms closer together"}}, {"energy_eV": 1000, "distance_Å": {"r²SCAN": 0.435, "LDA": 0.4341, "PBE0": 0.4349, "ωB97M-V": 0.4351, "Hartree–Fock": 0.4355, "MP2": 0.4351, "CCSD(T)": 0.4351, "ZBL": 0.4396, "Kr–C": 0.4505, "Molière": 0.4705}, "formulas'_errors_in_%_of_r²SCAN's_distance": {"ZBL": 1.0, "Kr–C": 3.6, "Molière": 8.2}, "of_the_methods_but_Hartree–Fock": {"spread_in_%_of_r²SCAN's_distance": 0.2, "against_ZBL": "all stop the atoms closer together"}}, {"energy_eV": 3000, "distance_Å": {"r²SCAN": 0.2854, "LDA": 0.285, "PBE0": 0.2853, "ωB97M-V": 0.2854, "Hartree–Fock": 0.2856, "MP2": 0.2854, "CCSD(T)": 0.2854, "ZBL": 0.2836, "Kr–C": 0.288, "Molière": 0.2878}, "formulas'_errors_in_%_of_r²SCAN's_distance": {"ZBL": -0.6, "Kr–C": 0.9, "Molière": 0.9}, "of_the_methods_but_Hartree–Fock": {"spread_in_%_of_r²SCAN's_distance": 0.2, "against_ZBL": "all stop the atoms farther apart"}}]}, "momentum_transfer_cross_section": {"about": "The classical scattering integral of 1 − cos θ over the impact area, at that energy in the centre-of-mass frame, by our own quadrature. A calculated curve counts only where it's positive, so the pair's attraction is left out. The nuclear stopping is the energy that the moving atom loses to one at rest, integrated over the impact area, and so is that area times half its loss in a head-on collision. It's for the elements' mean masses, and leaves out electronic stopping.", "values": [{"energy_eV": 100, "area_Å²": {"r²SCAN": 2.74, "LDA": 2.71, "PBE0": 2.74, "ωB97M-V": 2.74, "Hartree–Fock": 2.75, "MP2": 2.74, "CCSD(T)": 2.74, "ZBL": 3.17, "Kr–C": 3.33, "Molière": 3.9}, "formulas'_errors_in_%_of_r²SCAN's_area": {"ZBL": 15.8, "Kr–C": 21.6, "Molière": 42.6}, "nuclear_stopping": {"Ne on As": {"energy_in_the_laboratory_eV": 127, "eV_Å²": {"r²SCAN": 116.0, "ZBL": 135.0}}, "As on Ne": {"energy_in_the_laboratory_eV": 471, "eV_Å²": {"r²SCAN": 431.0, "ZBL": 499.0}}}}, {"energy_eV": 300, "area_Å²": {"r²SCAN": 1.65, "LDA": 1.64, "PBE0": 1.65, "ωB97M-V": 1.65, "Hartree–Fock": 1.66, "MP2": 1.65, "CCSD(T)": 1.65, "ZBL": 1.73, "Kr–C": 1.82, "Molière": 2.16}, "formulas'_errors_in_%_of_r²SCAN's_area": {"ZBL": 5.0, "Kr–C": 10.4, "Molière": 31.0}, "nuclear_stopping": {"Ne on As": {"energy_in_the_laboratory_eV": 381, "eV_Å²": {"r²SCAN": 210.0, "ZBL": 221.0}}, "As on Ne": {"energy_in_the_laboratory_eV": 1414, "eV_Å²": {"r²SCAN": 781.0, "ZBL": 819.0}}}}, {"energy_eV": 1000, "area_Å²": {"r²SCAN": 0.788, "LDA": 0.784, "PBE0": 0.787, "ωB97M-V": 0.788, "Hartree–Fock": 0.79, "MP2": 0.788, "CCSD(T)": 0.788, "ZBL": 0.805, "Kr–C": 0.847, "Molière": 0.962}, "formulas'_errors_in_%_of_r²SCAN's_area": {"ZBL": 2.2, "Kr–C": 7.6, "Molière": 22.2}, "nuclear_stopping": {"Ne on As": {"energy_in_the_laboratory_eV": 1269, "eV_Å²": {"r²SCAN": 334.0, "ZBL": 342.0}}, "As on Ne": {"energy_in_the_laboratory_eV": 4713, "eV_Å²": {"r²SCAN": 1240.0, "ZBL": 1270.0}}}}, {"energy_eV": 3000, "area_Å²": {"r²SCAN": 0.356, "LDA": 0.355, "PBE0": 0.356, "ωB97M-V": 0.357, "Hartree–Fock": 0.357, "MP2": 0.357, "CCSD(T)": 0.357, "ZBL": 0.357, "Kr–C": 0.372, "Molière": 0.389}, "formulas'_errors_in_%_of_r²SCAN's_area": {"ZBL": 0.1, "Kr–C": 4.4, "Molière": 9.2}, "nuclear_stopping": {"Ne on As": {"energy_in_the_laboratory_eV": 3808, "eV_Å²": {"r²SCAN": 454.0, "ZBL": 454.0}}, "As on Ne": {"energy_in_the_laboratory_eV": 14138, "eV_Å²": {"r²SCAN": 1690.0, "ZBL": 1690.0}}}}]}, "electronic_states": {"about": "In r²SCAN. The screening is the energy as a share of the bare nuclei's repulsion. The spin is the excess of electrons with one spin over those with the other, or 2S. Where S² is well over S(S + 1), the determinant mixes several spin states, and its spin needn't be the true ground state's. Other methods' spins are given where their lowest configuration's differs. A dipole is positive if the second atom's end is. The next configuration's energy is over the lowest's, and is given only where one that was run lies within 1 eV. It has to differ in its numbers of σ, π, δ or φ electrons, or of doubly filled orbitals.", "values": [{"distance_Å": 0.15, "screening": 0.346, "electrons": "19 σ, 20 π, 4 δ", "spin": 1, "S²": 0.75, "highest_filled_level_eV": -3.86, "dipole_D": 0.02, "starts_tried": 9}, {"distance_Å": 0.2, "screening": 0.266, "electrons": "19 σ, 20 π, 4 δ", "spin": 1, "S²": 0.75, "highest_filled_level_eV": -3.72, "dipole_D": -0.37, "starts_tried": 12}, {"distance_Å": 0.25, "screening": 0.213, "electrons": "20 σ, 19 π, 4 δ", "spin": 1, "S²": 0.76, "highest_filled_level_eV": -2.56, "dipole_D": -4.59, "spin_in_other_methods": {"Hartree–Fock": 3}, "next_configuration_eV": 0.33, "starts_tried": 17}, {"distance_Å": 0.3, "screening": 0.168, "electrons": "20 σ, 19 π, 4 δ", "spin": 1, "S²": 0.75, "highest_filled_level_eV": -2.81, "dipole_D": -3.54, "spin_in_other_methods": {"Hartree–Fock": 3}, "next_configuration_eV": 0.49, "starts_tried": 15}, {"distance_Å": 0.35, "screening": 0.133, "electrons": "20 σ, 19 π, 4 δ", "spin": 1, "S²": 0.75, "highest_filled_level_eV": -3.44, "dipole_D": -2.14, "starts_tried": 15}, {"distance_Å": 0.4, "screening": 0.106, "electrons": "20 σ, 19 π, 4 δ", "spin": 1, "S²": 0.75, "highest_filled_level_eV": -4.5, "dipole_D": -0.45, "starts_tried": 9}, {"distance_Å": 0.45, "screening": 0.086, "electrons": "19 σ, 20 π, 4 δ", "spin": 1, "S²": 0.76, "highest_filled_level_eV": -5.2, "dipole_D": -0.95, "next_configuration_eV": 0.64, "starts_tried": 8}, {"distance_Å": 0.5, "screening": 0.0705, "electrons": "19 σ, 20 π, 4 δ", "spin": 1, "S²": 0.76, "highest_filled_level_eV": -5.23, "dipole_D": -0.2, "starts_tried": 8}, {"distance_Å": 0.6, "screening": 0.0495, "electrons": "19 σ, 20 π, 4 δ", "spin": 1, "S²": 0.76, "highest_filled_level_eV": -4.43, "dipole_D": -3.99, "starts_tried": 8}, {"distance_Å": 0.7, "screening": 0.0351, "electrons": "20 σ, 19 π, 4 δ", "spin": 1, "S²": 0.76, "highest_filled_level_eV": -4.57, "dipole_D": -4.28, "starts_tried": 11}, {"distance_Å": 0.8, "screening": 0.0239, "electrons": "20 σ, 19 π, 4 δ", "spin": 1, "S²": 0.76, "highest_filled_level_eV": -3.98, "dipole_D": -4.31, "starts_tried": 10}, {"distance_Å": 0.9, "screening": 0.016, "electrons": "20 σ, 19 π, 4 δ", "spin": 1, "S²": 0.76, "highest_filled_level_eV": -3.77, "dipole_D": -4.35, "starts_tried": 9}, {"distance_Å": 1.0, "screening": 0.0108, "electrons": "20 σ, 19 π, 4 δ", "spin": 1, "S²": 0.76, "highest_filled_level_eV": -3.7, "dipole_D": -4.33, "starts_tried": 9}, {"distance_Å": 1.1, "screening": 0.00738, "electrons": "20 σ, 19 π, 4 δ", "spin": 1, "S²": 0.76, "highest_filled_level_eV": -3.71, "dipole_D": -4.2, "starts_tried": 9}, {"distance_Å": 1.2, "screening": 0.00515, "electrons": "20 σ, 19 π, 4 δ", "spin": 1, "S²": 0.76, "highest_filled_level_eV": -3.76, "dipole_D": -3.98, "starts_tried": 9}, {"distance_Å": 1.3, "screening": 0.00369, "electrons": "20 σ, 19 π, 4 δ", "spin": 1, "S²": 0.76, "highest_filled_level_eV": -3.84, "dipole_D": -3.69, "starts_tried": 9}, {"distance_Å": 1.4, "screening": 0.00272, "electrons": "20 σ, 19 π, 4 δ", "spin": 1, "S²": 0.76, "highest_filled_level_eV": -3.92, "dipole_D": -3.34, "starts_tried": 9}, {"distance_Å": 1.5, "screening": 0.00208, "electrons": "20 σ, 19 π, 4 δ", "spin": 1, "S²": 0.76, "highest_filled_level_eV": -4.02, "dipole_D": -2.98, "starts_tried": 9}, {"distance_Å": 1.6, "screening": 0.00165, "electrons": "20 σ, 19 π, 4 δ", "spin": 1, "S²": 0.76, "highest_filled_level_eV": -4.11, "dipole_D": -2.62, "starts_tried": 9}, {"distance_Å": 1.8, "screening": 0.00117, "electrons": "20 σ, 19 π, 4 δ", "spin": 1, "S²": 0.76, "highest_filled_level_eV": -4.29, "dipole_D": -1.93, "spin_in_other_methods": {"Hartree–Fock": 3}, "next_configuration_eV": 0.2, "starts_tried": 9}, {"distance_Å": 2.0, "screening": 0.000754, "electrons": "21 σ, 18 π, 4 δ", "spin": 3, "S²": 3.75, "highest_filled_level_eV": -4.65, "dipole_D": -1.67, "next_configuration_eV": 0.53, "starts_tried": 10}, {"distance_Å": 2.2, "screening": 0.000442, "electrons": "21 σ, 18 π, 4 δ", "spin": 3, "S²": 3.75, "highest_filled_level_eV": -5.24, "dipole_D": -1.15, "starts_tried": 10}, {"distance_Å": 2.4, "screening": 0.000252, "electrons": "21 σ, 18 π, 4 δ", "spin": 3, "S²": 3.75, "highest_filled_level_eV": -5.65, "dipole_D": -0.76, "starts_tried": 11}, {"distance_Å": 2.6, "screening": 0.000139, "electrons": "21 σ, 18 π, 4 δ", "spin": 3, "S²": 3.75, "highest_filled_level_eV": -5.91, "dipole_D": -0.49, "starts_tried": 11}, {"distance_Å": 2.8, "screening": 7.27e-05, "electrons": "21 σ, 18 π, 4 δ", "spin": 3, "S²": 3.75, "highest_filled_level_eV": -6.07, "dipole_D": -0.31, "starts_tried": 11}, {"distance_Å": 3.0, "screening": 3.55e-05, "electrons": "21 σ, 18 π, 4 δ", "spin": 3, "S²": 3.75, "highest_filled_level_eV": -6.17, "dipole_D": -0.19, "starts_tried": 11}, {"distance_Å": 3.25, "screening": 1.19e-05, "electrons": "21 σ, 18 π, 4 δ", "spin": 3, "S²": 3.75, "highest_filled_level_eV": -6.25, "dipole_D": -0.1, "starts_tried": 11}]}, "convergence_with_the_basis": [{"distance_Å": 0.3, "r²SCAN_eV": {"double_zeta": 2690.4, "triple_zeta": 2662.2, "quadruple_zeta": 2660.2}, "triple_over_quadruple_in_%": 0.1}, {"distance_Å": 0.7, "r²SCAN_eV": {"double_zeta": 240.2, "triple_zeta": 238.1, "quadruple_zeta": 237.8}, "triple_over_quadruple_in_%": 0.1}, {"distance_Å": 1.1, "r²SCAN_eV": {"double_zeta": 32.08, "triple_zeta": 31.86, "quadruple_zeta": 31.81}, "triple_over_quadruple_in_%": 0.2}, {"distance_Å": 1.8, "r²SCAN_eV": {"double_zeta": 3.092, "triple_zeta": 3.085, "quadruple_zeta": 3.072}, "triple_over_quadruple_in_%": 0.4}], "against_VASP": {"about": "How close VASP's PAW files can come. These are other runs than those above: r²SCAN without spin and with Fermi smearing of 0.3 eV, for the pair and its atoms, so that both codes treat spin and occupations alike. The values are free energies. VASP had its PBE-made files, a cubic box of 11 Å and the stated cutoff. Its error is against PySCF with all electrons, and includes those of its frozen cores, its overlapping spheres, its cutoff and its box, and that of PySCF's basis. The box's reached 3.5% in tests with Cs, at 3 eV. VASP's error is given as a percentage only where the all-electron repulsion is over 3 eV. A null is a run that didn't converge or finish, as VASP's may not where its spheres overlap far.", "values": [{"distance_Å": 0.7, "all_electrons_eV": 236.9, "VASP_eV": {"Ne and As at 400 eV": 162.6, "Ne and As_d at 400 eV": 267.0, "Ne_GW and As_sv_GW at 900 eV": 304.3}, "error_in_%": {"Ne and As at 400 eV": -31.4, "Ne and As_d at 400 eV": 12.7, "Ne_GW and As_sv_GW at 900 eV": 28.5}}, {"distance_Å": 0.8, "all_electrons_eV": 140.9, "VASP_eV": {"Ne and As at 400 eV": 97.41, "Ne and As_d at 400 eV": 143.1, "Ne_GW and As_sv_GW at 900 eV": 162.1}, "error_in_%": {"Ne and As at 400 eV": -30.8, "Ne and As_d at 400 eV": 1.6, "Ne_GW and As_sv_GW at 900 eV": 15.1}}, {"distance_Å": 0.9, "all_electrons_eV": 83.45, "VASP_eV": {"Ne and As at 400 eV": 60.32, "Ne and As_d at 400 eV": 75.69, "Ne_GW and As_sv_GW at 900 eV": 89.31}, "error_in_%": {"Ne and As at 400 eV": -27.7, "Ne and As_d at 400 eV": -9.3, "Ne_GW and As_sv_GW at 900 eV": 7.0}}, {"distance_Å": 1.0, "all_electrons_eV": 50.06, "VASP_eV": {"Ne and As at 400 eV": 39.17, "Ne and As_d at 400 eV": 41.16, "Ne_GW and As_sv_GW at 900 eV": 51.44}, "error_in_%": {"Ne and As at 400 eV": -21.8, "Ne and As_d at 400 eV": -17.8, "Ne_GW and As_sv_GW at 900 eV": 2.8}}, {"distance_Å": 1.1, "all_electrons_eV": 30.61, "VASP_eV": {"Ne and As at 400 eV": 26.45, "Ne and As_d at 400 eV": 24.22, "Ne_GW and As_sv_GW at 900 eV": 30.86}, "error_in_%": {"Ne and As at 400 eV": -13.6, "Ne and As_d at 400 eV": -20.9, "Ne_GW and As_sv_GW at 900 eV": 0.8}}, {"distance_Å": 1.2, "all_electrons_eV": 19.13, "VASP_eV": {"Ne and As at 400 eV": 18.11, "Ne and As_d at 400 eV": 15.74, "Ne_GW and As_sv_GW at 900 eV": 19.17}, "error_in_%": {"Ne and As at 400 eV": -5.3, "Ne and As_d at 400 eV": -17.7, "Ne_GW and As_sv_GW at 900 eV": 0.2}}, {"distance_Å": 1.3, "all_electrons_eV": 12.23, "VASP_eV": {"Ne and As at 400 eV": 12.32, "Ne and As_d at 400 eV": 10.97, "Ne_GW and As_sv_GW at 900 eV": 12.29}, "error_in_%": {"Ne and As at 400 eV": 0.7, "Ne and As_d at 400 eV": -10.3, "Ne_GW and As_sv_GW at 900 eV": 0.5}}, {"distance_Å": 1.4, "all_electrons_eV": 7.995, "VASP_eV": {"Ne and As at 400 eV": 8.258, "Ne and As_d at 400 eV": 7.769, "Ne_GW and As_sv_GW at 900 eV": 8.07}, "error_in_%": {"Ne and As at 400 eV": 3.3, "Ne and As_d at 400 eV": -2.8, "Ne_GW and As_sv_GW at 900 eV": 0.9}}, {"distance_Å": 1.5, "all_electrons_eV": 5.343, "VASP_eV": {"Ne and As at 400 eV": 5.523, "Ne and As_d at 400 eV": 5.444, "Ne_GW and As_sv_GW at 900 eV": 5.402}, "error_in_%": {"Ne and As at 400 eV": 3.4, "Ne and As_d at 400 eV": 1.9, "Ne_GW and As_sv_GW at 900 eV": 1.1}}, {"distance_Å": 1.6, "all_electrons_eV": 3.654, "VASP_eV": {"Ne and As at 400 eV": 3.747, "Ne and As_d at 400 eV": 3.779, "Ne_GW and As_sv_GW at 900 eV": 3.693}, "error_in_%": {"Ne and As at 400 eV": 2.5, "Ne and As_d at 400 eV": 3.4, "Ne_GW and As_sv_GW at 900 eV": 1.1}}, {"distance_Å": 1.8, "all_electrons_eV": 1.855, "VASP_eV": {"Ne and As at 400 eV": 1.878, "Ne and As_d at 400 eV": 1.905, "Ne_GW and As_sv_GW at 900 eV": 1.87}}, {"distance_Å": 2.0, "all_electrons_eV": 1.062, "VASP_eV": {"Ne and As at 400 eV": 1.069, "Ne and As_d at 400 eV": 1.081, "Ne_GW and As_sv_GW at 900 eV": 1.07}}]}, "run_times": ["a free atom's levels in PySCF, in r²SCAN and then Hartree–Fock, to choose its frozen core, 2 runs (1 atoms): 2 to 3 s each on 16 vCPUs (AMD EPYC, Intel Xeon).", "all-electron runs of a free atom in PySCF: a search of its configurations in r²SCAN, and then LDA, PBE0, ωB97M-V, Hartree–Fock, MP2 and CCSD(T), 2 runs (1 atoms): 5 to 35 s each on 16 vCPUs (AMD EPYC).", "all-electron runs of the pair at each distance in PySCF: a search of its configurations in r²SCAN, and then LDA, PBE0, ωB97M-V, Hartree–Fock, MP2 and CCSD(T) (2 atoms): 2,813 s on 16 vCPUs (AMD EPYC).", "a search of the pair's configurations, in all-electron Hartree–Fock in PySCF (2 atoms): 146 s on 16 vCPUs (Intel Xeon).", "all-electron r²SCAN single points without spin in PySCF, of the pair and its atoms (2 atoms): 45 s on 16 vCPUs (Intel Xeon)."]}